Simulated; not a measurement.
{"series": "The A step (close-packed, with a square microfacet) on Ti-ended TiN(111)", "what_changes": "the terraces' width", "about": "These values are gathered from the members' own records, and the series may have further members that aren't given here. A pair of members is compared in the methods that have both. The methods disagree on it if two put it in opposite orders, each by more than any stated margin, and it's otherwise too close to tell if one is within that margin. Signs are counted likewise. A percentage is null where the mean size is within the margin. Agreement between methods doesn't show that they're right.", "quantities": [{"quantity": "the step's energy, in meV/Å, with its lowest ending and the chemical potentials midway", "methods_and_checks": ["Single points in VASP on PBEsol's structures, each stretched to the method's own bulk lattice, at 0 K and with no reconstruction. The slabs are about 18 Å thick, with 0.3 eV of smearing. Only 2 endings were tried, and others can lie lower. The A step alone had one with a further row of N added to its terraces or taken from them, so its edge can be unlike the other steps'. The method missed our check against 13 measured step energies: r²SCAN+rVV10 was within 20% on Cu, Ag, Pt and Pb, but far off on TiN(111) and Nb(110). Its dipoles were 28% and 76% under two measured ones."], "members": [{"member": "4.3 Å, on (113)", "note": "The energy is negative in r²SCAN+rVV10, PBEsol, RPBE and LDA, by which the unreconstructed terrace may be unstable against forming steps.", "r²SCAN+rVV10": -344.4, "PBEsol": -229.4, "RPBE": -248.1, "LDA": -239.1}, {"member": "6.9 Å, on (112)", "note": "Of the first ending: The single points leave forces of up to 0.42 eV/Å in r²SCAN+rVV10 and 0.36 eV/Å in RPBE, so relaxing further in those methods would change the energy more than usual. In r²SCAN+rVV10, spin lowers the thinner slab by 24 meV for each period of step, so that method's values, which are without spin, aren't of its lowest state. The other methods weren't tried with spin. The energy is negative in r²SCAN+rVV10, PBEsol, RPBE and LDA, by which the unreconstructed terrace may be unstable against forming steps.", "r²SCAN+rVV10": -347.7, "PBEsol": -225.2, "RPBE": -248.4, "LDA": -235.8}, {"member": "9.5 Å, on (335)", "note": "Of the first ending: The single points leave forces of up to 0.39 eV/Å in r²SCAN+rVV10, so relaxing further in that method would change the energy more than usual. In r²SCAN+rVV10, spin lowers the thinner slab by 58 meV for each period of step, so that method's values, which are without spin, aren't of its lowest state. The other methods weren't tried with spin. The energy is negative in r²SCAN+rVV10, PBEsol, RPBE and LDA, by which the unreconstructed terrace may be unstable against forming steps.", "r²SCAN+rVV10": -332.3, "PBEsol": -209.1, "RPBE": -230.2, "LDA": -220.3}, {"member": "12.0 Å, on (223)", "note": "Of the first ending: The single points leave forces of up to 0.41 eV/Å in r²SCAN+rVV10, so relaxing further in that method would change the energy more than usual. In r²SCAN+rVV10, spin lowers the thinner slab by 94 meV for each period of step, so that method's values, which are without spin, aren't of its lowest state. The other methods weren't tried with spin. The energy is negative in r²SCAN+rVV10, PBEsol, RPBE and LDA, by which the unreconstructed terrace may be unstable against forming steps.", "r²SCAN+rVV10": -332.3, "PBEsol": -208.0, "RPBE": -230.1, "LDA": -218.8}], "agreement": {"margin": 3.0, "all methods": {"on_each_member's_sign": {"agree": 4, "disagree": 0}, "on_each_pair's_order": {"agree": 4, "disagree": 1, "too_close_to_tell": 1}}, "PBEsol against r²SCAN+rVV10": {"on_each_member's_sign": {"agree": 4, "disagree": 0}, "on_each_pair's_order": {"agree": 4, "disagree": 1, "too_close_to_tell": 1}, "mean_difference": 121.0, "mean_absolute_difference_as_percent_of_the_mean_size": 35.7, "mean_absolute_difference_in_changes_between_members_as_percent_of_their_mean_size": 49.1}, "RPBE against r²SCAN+rVV10": {"on_each_member's_sign": {"agree": 4, "disagree": 0}, "on_each_pair's_order": {"agree": 4, "disagree": 0, "too_close_to_tell": 2}, "mean_difference": 100.0, "mean_absolute_difference_as_percent_of_the_mean_size": 29.5, "mean_absolute_difference_in_changes_between_members_as_percent_of_their_mean_size": 35.2}, "LDA against r²SCAN+rVV10": {"on_each_member's_sign": {"agree": 4, "disagree": 0}, "on_each_pair's_order": {"agree": 4, "disagree": 1, "too_close_to_tell": 1}, "mean_difference": 111.0, "mean_absolute_difference_as_percent_of_the_mean_size": 32.6, "mean_absolute_difference_in_changes_between_members_as_percent_of_their_mean_size": 42.4}}}, {"quantity": "the step's dipole, in debye for each period, with its lowest ending and the chemical potentials midway", "methods_and_checks": ["Single points in VASP on PBEsol's structures, each stretched to the method's own bulk lattice, at 0 K and with no reconstruction. The slabs are about 18 Å thick, with 0.3 eV of smearing. Only 2 endings were tried, and others can lie lower. The A step alone had one with a further row of N added to its terraces or taken from them, so its edge can be unlike the other steps'. The method missed our check against 13 measured step energies: r²SCAN+rVV10 was within 20% on Cu, Ag, Pt and Pb, but far off on TiN(111) and Nb(110). Its dipoles were 28% and 76% under two measured ones."], "members": [{"member": "4.3 Å, on (113)", "note": "The energy is negative in r²SCAN+rVV10, PBEsol, RPBE and LDA, by which the unreconstructed terrace may be unstable against forming steps.", "LDA": 0.012}, {"member": "6.9 Å, on (112)", "note": "Of the first ending: The single points leave forces of up to 0.42 eV/Å in r²SCAN+rVV10 and 0.36 eV/Å in RPBE, so relaxing further in those methods would change the energy more than usual. In r²SCAN+rVV10, spin lowers the thinner slab by 24 meV for each period of step, so that method's values, which are without spin, aren't of its lowest state. The other methods weren't tried with spin. The energy is negative in r²SCAN+rVV10, PBEsol, RPBE and LDA, by which the unreconstructed terrace may be unstable against forming steps.", "LDA": 0.414}, {"member": "9.5 Å, on (335)", "note": "Of the first ending: The single points leave forces of up to 0.39 eV/Å in r²SCAN+rVV10, so relaxing further in that method would change the energy more than usual. In r²SCAN+rVV10, spin lowers the thinner slab by 58 meV for each period of step, so that method's values, which are without spin, aren't of its lowest state. The other methods weren't tried with spin. The energy is negative in r²SCAN+rVV10, PBEsol, RPBE and LDA, by which the unreconstructed terrace may be unstable against forming steps.", "LDA": 0.278}, {"member": "12.0 Å, on (223)", "note": "Of the first ending: The single points leave forces of up to 0.41 eV/Å in r²SCAN+rVV10, so relaxing further in that method would change the energy more than usual. In r²SCAN+rVV10, spin lowers the thinner slab by 94 meV for each period of step, so that method's values, which are without spin, aren't of its lowest state. The other methods weren't tried with spin. The energy is negative in r²SCAN+rVV10, PBEsol, RPBE and LDA, by which the unreconstructed terrace may be unstable against forming steps.", "LDA": 0.289}]}]}